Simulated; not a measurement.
{"formula": "ZrTaRu2", "space_group": "P4/mmm", "property": "relaxed structure and formation energy", "method": {"name": "r²SCAN", "program": "dft", "known_error": "On alloys and other crystals with few anions or none in our tests, it missed measured formation enthalpies by 0.05 eV per atom and volumes by 1.5% on average. Its competing phases and elements may have used any of our builds. Put on one zero, their energies agreed within 0.13 meV per atom in nine of ten, but about one magnetic run in fifty ended in another state."}, "notes": ["A learned potential took the relaxation's first steps, and DFT finished it. No distortion of lower symmetry was looked for, except any that an order of spins or orbitals brings, so the crystal may be unstable against one.", "The values with spin–orbit coupling rest on a further run, with no atom moved and the spins started along c. All the others leave it out.", "The hull is built from a list of measured and predicted phases of these elements, in the same method. Most of those were relaxed by a learned potential and then loosely by DFT, which in a few left the potential's cell as it was.", "In our tests the cohesive energies of 22 transition metals missed by 0.4 eV per atom on average, and a compound carries its elements' errors in proportion.", "The states at the Fermi level are averaged over about 0.1 eV.", "The formation energy is relative to ω-Zr (lower in r²SCAN than its usual form), bcc Ta and hcp Ru."], "caution": "Some of these results are doubtful; see the notes after them.", "structure": {"cell": {"a": 3.169, "c": 6.584}, "sites": [["Zr", "1a", 0, 0, 0], ["Ta", "1b", 0, 0, 0.5], ["Ru", "2h", 0.5, 0.5, 0.2655]], "relaxed_in": "r²SCAN", "before_relaxation": {"source": "a calculated one, made by putting other elements into a structure from the Materials Project or the Crystallography Open Database and relaxing it with the learned potential PET-OMat", "space_group": "P4/mmm", "cell": {"a": 3.167, "c": 6.67}, "sites": [["Zr", "1a", 0, 0, 0], ["Ta", "1b", 0, 0, 0.5], ["Ru", "2h", 0.5, 0.5, 0.2674]]}}, "values": {"formation_energy_eV_per_atom": -0.529, "energy_above_hull_meV_per_atom": 45, "cohesive_energy_eV_per_atom": 7.09, "band_gap_eV": 0.0, "states_at_fermi_level_per_eV_per_atom": 0.64, "unenhanced_sommerfeld_coefficient_mJ_per_K2_per_mol_of_atoms": 1.51, "density_g_per_cm3": 11.91, "volume_Å3_per_atom": 16.53, "magnetic_order": "ferromagnetic", "kind_of_order_is_decided_in_this_method": false, "net_moment_μB_per_formula_unit": 0.41, "formation_energy_with_spin_orbit_eV_per_atom": -0.534, "band_gap_with_spin_orbit_eV": 0.0, "states_at_fermi_level_with_spin_orbit_per_eV_per_atom": 0.66, "dimensions_of_bonding": 3, "is_polar": false, "nearest_neighbours_Å": {"Ta–Ru": 2.72, "Zr–Ru": 2.84}, "neighbours": {"Zr": "8 Ru at 2.84 Å, 4 Zr at 3.17 Å and 2 Ta at 3.29 Å", "Ta": "8 Ru at 2.72 Å, 4 Ta at 3.17 Å and 2 Zr at 3.29 Å", "Ru": "4 Ta at 2.72 Å, 4 Zr at 2.84 Å and 5 Ru (1 at 3.09 and 4 at 3.17 Å)"}, "lowest_mixture_of_other_formulas": [{"formula": "TaRu", "space_group": "P2/m", "share_of_atoms": 0.5, "formation_energy_eV_per_atom": -0.429, "structure_is_from": "our own calculations"}, {"formula": "ZrRu", "space_group": "Pm-3m", "share_of_atoms": 0.5, "formation_energy_eV_per_atom": -0.72, "structure_is_from": "the Materials Project"}], "energy_above_that_mixture_meV_per_atom": 45}, "notes_on_the_results": {"notes": ["Another structure of this formula, one built by analogy with a form of ZrTaTc₂, in space group Fm-3m, lies 11 meV per atom above the crystal.", "The magnetic order is undecided, since the lowest states are too close to rank with confidence. DFT often gives a metal weak moments that the real one lacks, so this one's may not be real."]}, "run_times": {"relaxation_and_ground_state": ["The learned potential PET-MAD, first guess at the structure, which DFT may not use (4 atoms): 18 s on 4 vCPUs (AMD EPYC).", "r²SCAN single point, 15 runs: from 5 s (4 atoms, 486 k-points, light settings) to 25 s (8 atoms, 256 k-points, spin-polarised, light settings) on 4 vCPUs, summing to 3.4 min.", "r²SCAN relaxation, 4 runs (4 atoms): from 14 s (576 k-points, 5 steps) to 70 s (3,150 k-points, spin-polarised, 6 steps) on 4 vCPUs (Intel Xeon), summing to 2.3 min.", "r²SCAN single point with band energies (4 atoms, 3,150 k-points, bands at 288 k-points, spin-polarised): 44 s on 4 vCPUs (Intel Xeon Platinum 8488C).", "r²SCAN single point with density of states (4 atoms, 1,944 k-points, spin-polarised): 35 s on 4 vCPUs (Intel Xeon 6975P-C).", "r²SCAN+SOC single point with density of states (4 atoms, 1,944 k-points): 3.3 min on 4 vCPUs (AMD EPYC 7R43).", "Together these used 42 vCPU-minutes."]}}